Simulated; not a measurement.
{"formula": "Ca2Cu3Ge5", "space_group": "Ibam", "property": "Bader charges", "method": {"name": "r²SCAN, with Bader's analysis of the density", "program": "our DFT code", "known_error": "In our tests on over 100 crystals, our DFT code's and VASP's mean charges of an element differed by 0.01 e in the median, and by about 0.3 e at most, in perchlorates, where our DFT code's match a calculation with all the electrons."}, "notes": ["Sites are numbered by element in the order of the structure's list, and are given only where an element's atoms differ by 0.05 e or more.", "A Bader charge is not an oxidation state: in a salt it's usually smaller, and in an alloy it also counts how the atoms share the space.", "Our own script averages the atoms' charges, and gives any maximum of the density on a bond between two like atoms of a non-metal or metalloid to those atoms.", "Electrons between the atoms, as in an electride, count as an atom's unless the density has a maximum there."], "structure": {"cell": {"a": 10.417, "b": 11.665, "c": 5.89}, "sites": [["Ca", "8j", 0.2423, 0.3735, 0], ["Cu", "4a", 0, 0, 0.25], ["Cu", "8j", 0.1273, 0.6325, 0], ["Ge", "4b", 0.5, 0, 0.25], ["Ge", "8g", 0, 0.2409, 0.25], ["Ge", "8j", 0.1459, 0.1127, 0]], "relaxed_in": "r²SCAN", "starting_structure": "a calculated one from the Alexandria database"}, "values": {"mean_charges_e": {"Ca": 1.41, "Cu": -0.24, "Ge": -0.42}, "charges_of_unlike_sites_e": {"Cu1": -0.08, "Cu2": -0.32, "Ge1": -0.37, "Ge2": -0.28, "Ge3": -0.58}, "mean_basin_volumes_Å3": {"Ca": 13.8, "Cu": 15.7, "Ge": 20.9}}, "ground_state": {"method": "r²SCAN", "program": "our DFT code", "energy_above_hull_meV_per_atom": 56, "magnetic_order": "none"}, "run_times": {"this_property": ["Our DFT code, r²SCAN single point with Bader charges (20 atoms, 288 k-points): 46 s on 16 vCPUs (Intel Xeon)."]}}